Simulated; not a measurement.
{"formula": "CoRh5Ga4", "space_group": "P4/mmm", "property": "relaxed structure and formation energy", "method": {"name": "r²SCAN", "program": "dft", "known_error": "On magnetic metals in our tests, it missed measured formation enthalpies by 0.08 eV per atom and volumes by 2% on average. Its competing phases and elements may have used any of our builds. Put on one zero, their energies agreed within 0.13 meV per atom in nine of ten, but about one magnetic run in fifty ended in another state."}, "notes": ["A learned potential took the relaxation's first steps, and DFT finished it. No distortion of lower symmetry was looked for, except any that an order of spins or orbitals brings, so the crystal may be unstable against one.", "The hull is built from a list of measured and predicted phases of these elements, in the same method. Most of those were relaxed by a learned potential and then loosely by DFT, which in a few left the potential's cell as it was.", "In our tests the cohesive energies of 22 transition metals missed by 0.4 eV per atom on average, and a compound carries its elements' errors in proportion.", "The states at the Fermi level are averaged over about 0.1 eV.", "A label such as Rh1 counts that element's sites, in the structure's order.", "The formation energy is relative to ferromagnetic fcc Co (lower in r²SCAN than its usual form), fcc Rh and α-Ga.", "Our list of phases has no other structure of this formula, so none was compared.", "r²SCAN puts the magnetic metals Cr, Fe and Co too low in energy beside many of their compounds, so one that has been made can seem unstable, most of all where that element is among its competing phases. In our tests, the formation energies of CoSb, Co₂P, Zr₂Co, HfCo₂, FeGe, FeSi and Cr₃Si lay about 0.1 to 0.2 eV per atom above measured ones, but those of Pt's alloys with Cr or Fe (CrPt₃, FePt, FePt₃ and Fe₃Pt) lay about as far below.", "r²SCAN can give a metal moments that are too large, or that the real one lacks, and can choose the wrong order."], "caution": "Some of these results are doubtful; see the notes after them.", "structure": {"cell": {"a": 2.998, "c": 14.923}, "sites": [["Co", "1a", 0, 0, 0], ["Rh", "1d", 0.5, 0.5, 0.5], ["Rh", "2h", 0.5, 0.5, 0.101], ["Rh", "2h", 0.5, 0.5, 0.3005], ["Ga", "2g", 0, 0, 0.1947], ["Ga", "2g", 0, 0, 0.3987]], "relaxed_in": "r²SCAN", "before_relaxation": {"source": "a calculated one from the Alexandria database", "space_group": "P4/mmm", "cell": {"a": 3.011, "c": 15.191}, "sites": [["Co", "1a", 0, 0, 0], ["Rh", "1d", 0.5, 0.5, 0.5], ["Rh", "2h", 0.5, 0.5, 0.1006], ["Rh", "2h", 0.5, 0.5, 0.3001], ["Ga", "2g", 0, 0, 0.1954], ["Ga", "2g", 0, 0, 0.3987]]}}, "values": {"formation_energy_eV_per_atom": -0.579, "energy_above_hull_meV_per_atom": 35, "cohesive_energy_eV_per_atom": 4.91, "band_gap_eV": 0.0, "states_at_fermi_level_per_eV_per_atom": 0.23, "unenhanced_sommerfeld_coefficient_mJ_per_K2_per_mol_of_atoms": 0.55, "density_g_per_cm3": 10.55, "volume_Å3_per_atom": 13.41, "magnetic_order": "antiferromagnetic", "kind_of_order_is_decided_in_this_method": false, "net_moment_μB_per_formula_unit": 0.0, "dimensions_of_bonding": 3, "is_polar": false, "nearest_neighbours_Å": {"Rh–Ga": 2.54, "Co–Rh": 2.6}, "neighbours": {"Co": "8 Rh at 2.60 Å, 2 Ga at 2.90 Å and 4 Co at 3.00 Å", "Rh1": "8 Ga at 2.60 Å and 6 Rh (2 at 2.98 and 4 at 3.00 Å)", "Rh2": "4 Ga at 2.54 Å, 4 Co at 2.60 Å and 6 Rh (1 at 2.98, 4 at 3.00 and 1 at 3.01 Å)", "Rh3": "8 Ga (4 at 2.58 and 4 at 2.64 Å) and 6 Rh (2 at 2.98 and 4 at 3.00 Å)", "Ga1": "8 Rh (4 at 2.54 and 4 at 2.64 Å), 1 Co at 2.90 Å and 5 Ga (4 at 3.00 and 1 at 3.04 Å)", "Ga2": "8 Rh (4 at 2.58 and 4 at 2.60 Å) and 6 Ga (4 at 3.00, 1 at 3.02 and 1 at 3.04 Å)"}, "lowest_mixture_of_other_formulas": [{"formula": "CoRh6Ga5", "space_group": "Immm", "share_of_atoms": 0.96, "formation_energy_eV_per_atom": -0.639, "structure_is_from": "Alexandria"}, {"formula": "Co7Rh6", "space_group": "R-3m", "share_of_atoms": 0.037, "formation_energy_eV_per_atom": -0.029, "structure_is_from": "our own calculations"}, {"formula": "Rh", "share_of_atoms": 0.003}], "energy_above_that_mixture_meV_per_atom": 35}, "notes_on_the_results": {"notes": ["The magnetic order is undecided, since the lowest states are too close to rank with confidence.", "It has no gap, as the valence and conduction bands overlap, by at least 0.64 eV."]}, "run_times": {"relaxation_and_ground_state": ["The learned potential PET-OMat, first guess at the structure, which DFT may not use (10 atoms): 8 s on 4 vCPUs (Intel Xeon).", "r²SCAN single point, 10 runs (10 atoms): from 13 s (507 k-points, light settings) to 48 s (676 k-points, spin-polarised) on 4 vCPUs, summing to 4.7 min.", "r²SCAN single point, 6 runs (spin-polarised): from 14 s to 42 s (both of those: 20 atoms, 200 k-points, light settings) on 16 vCPUs (AMD EPYC), summing to 2.8 min.", "r²SCAN relaxation, 2 runs (spin-polarised): 13 s (10 atoms, 324 k-points, 5 steps) and 34 s (20 atoms, 243 k-points, 6 steps) on 16 vCPUs (AMD EPYC).", "r²SCAN single point, 2 runs (spin-polarised, light settings): 34 s (20 atoms, 196 k-points) and 2.7 min (40 atoms, 128 k-points) on 16 vCPUs (AMD EPYC).", "r²SCAN single point with band energies, 4 runs (20 atoms, 324 k-points, spin-polarised): from 34 s (bands at 36 k-points) to 72 s (bands at 291 k-points) on 16 vCPUs (AMD EPYC), summing to 3.3 min.", "Together these used 3.0 vCPU-hours."]}}